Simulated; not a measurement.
{"formula": "(NH4)2Al(CH2P2O6)F", "space_group": "Cmcm", "property": "a calculation that gave no result", "of": {"calculation": "the study of a defect", "settings": {"put": "Yb", "on": "Al", "light": true}}, "method": {"name": "the study of a defect, for the crystal as relaxed in r²SCAN+rVV10", "program": "VASP 6.6.1"}, "notes": ["The remaining notes are on the crystal's structure and ground state.", "The gap in r²SCAN+rVV10 is typically 20 to 30% too narrow, by our tests."], "structure": {"cell": {"a": 16.613, "b": 7.374, "c": 7}, "sites": [["N", "8g", 0.1782, 0.238, 0.25], ["H", "8f", 0, 0.5167, 0.6261], ["H", "8g", 0.1764, 0.3792, 0.25], ["H", "8g", 0.2373, 0.1919, 0.25], ["H", "16h", 0.1477, 0.1944, 0.1301], ["Al", "4a", 0, 0, 0], ["C", "4c", 0, 0.5726, 0.25], ["P", "8g", 0.0885, 0.7166, 0.25], ["O", "8g", 0.1652, 0.6086, 0.25], ["O", "16h", 0.0807, 0.1639, 0.5701], ["F", "4c", 0, 0.0935, 0.25]], "relaxed_in": "r²SCAN+rVV10", "starting_structure": "a measured one from the Crystallography Open Database"}, "ground_state": {"method": "r²SCAN+rVV10", "program": "our DFT code", "energy_above_hull_meV_per_atom": 0, "magnetic_order": "none"}, "notes_on_the_results": {"notes": ["Its levels aren't settled, since at a charge of +1 and −1 a run didn't finish or didn't settle."]}, "run_times": {"this_calculation": ["Our DFT code, r²SCAN single point (46 atoms, 24 k-points): 11 s on 4 vCPUs (AMD EPYC).", "Our DFT code, r²SCAN single point (46 atoms, 90 k-points): 11 s on 16 vCPUs (AMD EPYC).", "Our DFT code, r²SCAN single point with band energies, 2 runs (46 atoms, 24 k-points): 8 s (bands at 18 k-points) and 11 s (bands at 33 k-points) on 16 vCPUs (AMD EPYC).", "Our DFT code, HSE06 single point with band energies (46 atoms, 3×3×3 k-mesh, bands at 2 k-points): 2.1 min on 16 vCPUs (AMD EPYC).", "Our DFT code, r²SCAN single point with band energies (46 atoms, 48 k-points, bands at 4 k-points): 8 s on 16 vCPUs (AMD EPYC).", "Our DFT code, r²SCAN DFPT Γ-point phonons, permittivity and Born charges with their ground state (46 atoms, 24 k-points, further k-points of its own for the field's response): 65 s on 16 vCPUs (AMD EPYC)."]}}